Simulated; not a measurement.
{"formula": "NH4CuPO4·H2O", "space_group": "Pmn2_1", "property": "magnetic ground state among collinear orders", "method": {"name": "r²SCAN+rVV10", "program": "dft", "known_error": "On insulators without a U in our tests, it told rightly whether a magnet has a net moment or is an antiferromagnet in 124 of 135, missed measured ordered moments by 0.4 μB on average, and gave an order to 9 of 22 that really have none. Its competing phases and elements may have used any of our builds. Put on one zero, their energies agreed within 0.13 meV per atom in nine of ten, but about one magnetic run in fifty ended in another state."}, "notes": ["The moments are spins alone, and a site's is that within a sphere whose radius is about 0.4 of its atom's shortest bond.", "A label such as O2 counts that element's sites, in the structure's order.", "A real form can lie above another if it is made at high pressure or temperature. DFT can also misrank two forms, as r²SCAN puts rutile above anatase, and hcp Co above bcc.", "r²SCAN binds monovalent Cu in oxides too weakly against divalent Cu and the metal, by about 0.1 eV for each Cu atom in our test against measurement. So it makes Cu₂O unstable against CuO and Cu, though the real one is stable.", "Without a U, the gap in r²SCAN+rVV10 of a compound with moments on an open d shell can be several times too narrow."], "caution": "Some of these results are doubtful; see the notes after them.", "structure": {"cell": {"a": 5.692, "b": 8.659, "c": 4.694}, "sites": [["N", "2a", 0, 0.0334, 0], ["H", "2a", 0, 0.9648, 0.1841], ["H", "2a", 0, 0.964, 0.8181], ["H", "4b", 0.1371, 0.3249, 0.4772], ["H", "4b", 0.1484, 0.1007, 0.9983], ["Cu", "2a", 0, 0.4737, 0.9075], ["P", "2a", 0, 0.6929, 0.4616], ["O", "2a", 0, 0.3112, 0.6016], ["O", "2a", 0, 0.6558, 0.1417], ["O", "2a", 0, 0.8699, 0.4936], ["O", "4b", 0.2191, 0.624, 0.6115]], "relaxed_in": "r²SCAN+rVV10", "starting_structure": "a measured one from the Crystallography Open Database"}, "values": {"magnetic_order": "ferromagnetic", "kind_of_order_is_decided_in_this_method": false, "net_moment_μB_per_formula_unit": 1.0, "magnetisation_T": 0.1, "site_moments_μB": {"Cu": 0.73, "O2": 0.07, "O4": 0.04}, "list_of_orders": [{"order": "spins opposed in none of the Cu–Cu pairs at 3.72 Å, none at 5.69 Å and all at 8.66 Å", "energy_meV_per_magnetic_atom": 0.0}, {"order": "parallel spins", "energy_meV_per_magnetic_atom": 0}, {"order": "spins opposed in half of the Cu–Cu pairs at 3.72 Å, none at 5.69 Å and all at 8.66 Å", "energy_meV_per_magnetic_atom": 2.0}, {"order": "spins opposed in half of the Cu–Cu pairs at 3.72 Å, all at 5.69 Å and all at 8.66 Å", "energy_meV_per_magnetic_atom": 2.2}, {"order": "spins opposed in all of the Cu–Cu pairs at 3.72 Å, none at 5.69 Å and none at 8.66 Å", "energy_meV_per_magnetic_atom": 4.6}]}, "ground_state": {"method": "r²SCAN+rVV10", "program": "dft", "energy_above_hull_meV_per_atom": 19}, "notes_on_the_results": {"notes": ["By their coarse meshes of k-points, the list's energies can be several meV off.", "Another structure of this formula, one from the Materials Project in space group P2_1/c, lies 19 meV per atom below the crystal.", "The magnetic order is undecided, since the lowest states are too close to rank with confidence. One of them has opposed spins and no net moment, and the values are for another.", "This is the lowest state found from 22 collinear starts. The list's distances and energies, per Cu, are from rougher runs with fewer k-points, on one structure close to the final one. With the two compared states relaxed and with the full k-points, the best other state lies within 0.1 meV per Cu of it. In the rougher runs, an opposed order at +2.2 meV per Cu has a gap in r²SCAN+rVV10 that is 0.34 eV wider than parallel spins'."]}}